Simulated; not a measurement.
{"formula": "Sc2CoCu", "space_group": "P4/mmm", "property": "relaxed structure and formation energy", "method": {"name": "r²SCAN", "program": "dft", "known_error": "On magnetic metals in our tests, it missed measured formation enthalpies by 0.08 eV per atom and volumes by 2% on average. Its competing phases and elements may have used any of our builds. Put on one zero, their energies agreed within 0.13 meV per atom in nine of ten, but about one magnetic run in fifty ended in another state."}, "notes": ["A learned potential took the relaxation's first steps, and DFT finished it. No distortion of lower symmetry was looked for, except any that an order of spins or orbitals brings, so the crystal may be unstable against one.", "The hull is built from a list of measured and predicted phases of these elements, in the same method. Most of those were relaxed by a learned potential and then loosely by DFT, which in a few left the potential's cell as it was.", "In our tests the cohesive energies of 22 transition metals missed by 0.4 eV per atom on average, and a compound carries its elements' errors in proportion.", "The states at the Fermi level are averaged over about 0.1 eV.", "The formation energy is relative to hcp Sc (ferromagnetic in r²SCAN, unlike the real metal; the moments lower that metal by about 40 meV per Sc atom), ferromagnetic fcc Co (lower in r²SCAN than its usual form) and fcc Cu.", "r²SCAN puts the magnetic metals Cr, Fe and Co too low in energy beside many of their compounds, so one that has been made can seem unstable, most of all where that element is among its competing phases. In our tests, the formation energies of CoSb, Co₂P, Zr₂Co, HfCo₂, FeGe, FeSi and Cr₃Si lay about 0.1 to 0.2 eV per atom above measured ones, but those of Pt's alloys with Cr or Fe (CrPt₃, FePt, FePt₃ and Fe₃Pt) lay about as far below.", "r²SCAN can give a metal moments that are too large, or that the real one lacks, and can choose the wrong order."], "caution": "Some of these results are doubtful; see the notes after them.", "values": {"formation_energy_eV_per_atom": -0.295, "energy_above_hull_meV_per_atom": 0, "cohesive_energy_eV_per_atom": 4.46, "band_gap_eV": 0.0, "states_at_fermi_level_per_eV_per_atom": 0.52, "unenhanced_sommerfeld_coefficient_mJ_per_K2_per_mol_of_atoms": 1.22, "density_g_per_cm3": 5.41, "volume_Å3_per_atom": 16.29, "magnetic_order": "antiferromagnetic", "kind_of_order_is_decided_in_this_method": true, "net_moment_μB_per_formula_unit": 0.0, "dimensions_of_bonding": 3, "is_polar": false, "nearest_neighbours_Å": {"Sc–Co": 2.72, "Sc–Cu": 2.81}, "neighbours": {"Sc": "4 Co at 2.72 Å, 4 Cu at 2.81 Å and 6 Sc (1 at 3.07, 4 at 3.18 and 1 at 3.38 Å)", "Co": "8 Sc at 2.72 Å, 4 Co at 3.18 Å and 2 Cu at 3.23 Å", "Cu": "8 Sc at 2.81 Å, 4 Cu at 3.18 Å and 2 Co at 3.23 Å"}, "lowest_mixture_of_other_formulas": [{"formula": "Sc3Co2Cu", "space_group": "P4/mmm", "share_of_atoms": 0.5, "formation_energy_eV_per_atom": -0.297, "structure_is_from": "Alexandria"}, {"formula": "Sc3CoCu2", "space_group": "P4/mmm", "share_of_atoms": 0.5, "formation_energy_eV_per_atom": -0.286, "structure_is_from": "OQMD"}], "energy_above_that_mixture_meV_per_atom": -3}, "structure": {"cell": {"a": 3.178, "c": 6.455}, "sites": [["Sc", "2g", 0, 0, 0.2381], ["Co", "1c", 0.5, 0.5, 0], ["Cu", "1d", 0.5, 0.5, 0.5]], "relaxed_in": "r²SCAN", "before_relaxation": {"source": "a calculated one from the Alexandria database", "space_group": "P4/mmm", "cell": {"a": 3.185, "c": 6.447}, "sites": [["Sc", "2g", 0, 0, 0.2382], ["Co", "1c", 0.5, 0.5, 0], ["Cu", "1d", 0.5, 0.5, 0.5]]}}, "notes_on_the_results": {"notes": ["Learned potentials relaxed some other structures of this formula and put them higher, and DFT didn't calculate them, so one may still be lower. The nearest is in space group Fm-3m, and is estimated to lie about 25 meV per atom higher.", "The relaxed crystal is itself among the listed phases, one from Alexandria."]}, "run_times": {"relaxation_and_ground_state": ["The learned potential PET-OMat, first guess at the structure, which DFT may not use (4 atoms): 7 s on 4 vCPUs (AMD EPYC).", "r²SCAN single point, 11 runs: from 4 s (4 atoms, 648 k-points, light settings) to 37 s (16 atoms, 162 k-points, spin-polarised, light settings) on 4 vCPUs (AMD EPYC), summing to 2.4 min.", "r²SCAN single point, 2 runs (spin-polarised): 14 s (16 atoms, 180 k-points, light settings) and 20 s (8 atoms, 1,734 k-points) on 16 vCPUs (AMD EPYC).", "r²SCAN relaxation (4 atoms, 576 k-points, spin-polarised, 6 steps): 21 s on 4 vCPUs (AMD EPYC).", "r²SCAN relaxation, 5 runs (spin-polarised): from 10 s (8 atoms, 256 k-points, 5 steps) to 28 s (8 atoms, 1,734 k-points, 4 steps) on 16 vCPUs (AMD EPYC), summing to 92 s.", "r²SCAN single point with band energies (8 atoms, 1,734 k-points, bands at 198 k-points, spin-polarised): 26 s on 16 vCPUs (AMD EPYC).", "Together these used 52 vCPU-minutes."]}}